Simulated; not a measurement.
{"formula": "Ca2Cu3As4", "space_group": "Ibam", "property": "relaxed structure and formation energy", "method": {"name": "r²SCAN", "program": "dft", "known_error": "On compounds other than oxides and halides in our tests, it missed measured formation enthalpies by 0.06 eV per atom and volumes by 1.6% on average. Its competing phases and elements may have used any of our builds. Put on one zero, their energies agreed within 0.13 meV per atom in nine of ten, but about one magnetic run in fifty ended in another state."}, "notes": ["A learned potential took the relaxation's first steps, and DFT finished it. No distortion of lower symmetry was looked for, except any that an order of spins or orbitals brings, so the crystal may be unstable against one.", "The hull is built from a list of measured and predicted phases of these elements, in the same method. Most of those were relaxed by a learned potential and then loosely by DFT, which in a few left the potential's cell as it was.", "In our tests the cohesive energies of 22 transition metals missed by 0.4 eV per atom on average, and a compound carries its elements' errors in proportion.", "The states at the Fermi level are averaged over about 0.1 eV.", "A label such as Cu1 counts that element's sites, in the structure's order.", "The formation energy is relative to fcc Ca, fcc Cu and black As (not its usual form)."], "structure": {"cell": {"a": 5.778, "b": 11.519, "c": 10.154}, "sites": [["Ca", "8j", 0.2509, 0.1259, 0], ["Cu", "4a", 0, 0, 0.25], ["Cu", "8g", 0, 0.244, 0.25], ["As", "16k", 0.2374, 0.3796, 0.1234]], "relaxed_in": "r²SCAN", "before_relaxation": {"source": "a guess, made by putting other elements into another crystal's structure, and relaxing or resizing it with learned potentials", "space_group": "Ibam", "cell": {"a": 5.768, "b": 11.46, "c": 10.212}, "sites": [["Ca", "8j", 0.2499, 0.1269, 0], ["Cu", "4a", 0, 0, 0.25], ["Cu", "8g", 0, 0.2428, 0.25], ["As", "16k", 0.2361, 0.3799, 0.1231]]}}, "values": {"formation_energy_eV_per_atom": -0.645, "energy_above_hull_meV_per_atom": 0, "cohesive_energy_eV_per_atom": 3.68, "band_gap_eV": 0.0, "states_at_fermi_level_per_eV_per_atom": 0.21, "unenhanced_sommerfeld_coefficient_mJ_per_K2_per_mol_of_atoms": 0.49, "density_g_per_cm3": 5.61, "volume_Å3_per_atom": 18.77, "magnetic_order": "none", "dimensions_of_bonding": 3, "is_polar": false, "nearest_neighbours_Å": {"Cu–As": 2.42, "Ca–As": 3.08}, "neighbours": {"Ca": "8 As at 3.08 to 3.22 Å and 6 Cu (2 at 3.22, 2 at 3.26 and 2 at 3.28 Å) [2 more As at 3.83 Å]", "Cu1": "4 As at 2.42 Å and 2 Cu at 2.81 Å [CuAs₄ tetrahedron, angles 103 to 116°]", "Cu2": "4 As (2 at 2.44 and 2 at 2.45 Å) and 3 Cu (1 at 2.81 and 2 at 2.89 Å) [CuAs₄ tetrahedron, angles 101 to 116°]", "As": "3 Cu (1 at 2.42, 1 at 2.44 and 1 at 2.45 Å), 1 As at 2.51 Å and 4 Ca at 3.08 to 3.22 Å"}, "lowest_mixture_of_other_formulas": [{"formula": "CaCuAs", "space_group": "P6_3/mmc", "share_of_atoms": 0.575, "formation_energy_eV_per_atom": -0.946, "structure_is_from": "the Materials Project"}, {"formula": "CaCu4As2", "space_group": "P4_2/mnm", "share_of_atoms": 0.215, "formation_energy_eV_per_atom": -0.422, "structure_is_by_analogy": true}, {"formula": "CuAs10", "space_group": "P-1", "share_of_atoms": 0.211, "formation_energy_eV_per_atom": -0.011, "structure_is_by_analogy": true}], "energy_above_that_mixture_meV_per_atom": -9}, "notes_on_the_results": {"notes": ["Through its 8 As, Ca shares faces with 4 Ca, edges with 4 Ca and 6 Cu, and corners with 12 Cu. Through its 4 As, Cu1 shares edges with 4 Ca and 2 Cu, and corners with 8 Ca and 4 Cu (Cu–As–Cu 116°). Through its 4 As, Cu2 shares edges with 4 Ca and 3 Cu, and corners with 8 Ca and 2 Cu (Cu–As–Cu 116°).", "Another structure of this formula, one from our own calculations in space group C222, lies 3 meV per atom below the crystal, which counts as a tie, and has nearly the same volume.", "The relaxed crystal is itself among the listed phases, one built by analogy with a form of Ca₂Cu₃P₄.", "No lower state came from starting with parallel spins.", "Its electrons could fill whole bands, but these overlap the next by at least 0.94 eV."]}, "run_times": {"relaxation_and_ground_state": ["The learned potential PET-MAD, first guess at the structure, which DFT may not use (18 atoms): 11 s on 4 vCPUs (Intel Xeon).", "r²SCAN single point, 2 runs (18 atoms): 10 s (96 k-points, light settings) and 22 s (32 k-points, spin-polarised) on 4 vCPUs.", "r²SCAN single point, 3 runs (18 atoms): from 10 s to 20 s (both of those: 96 k-points, spin-polarised, light settings) on 16 vCPUs (Intel Xeon), summing to 42 s.", "r²SCAN relaxation (18 atoms, 144 k-points, 5 steps): 23 s on 16 vCPUs (Intel Xeon).", "r²SCAN single point with band energies (18 atoms, 144 k-points, bands at 139 k-points): 41 s on 16 vCPUs (Intel Xeon).", "Together these used 31 vCPU-minutes."]}}